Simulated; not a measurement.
{"guest": "Mg", "face": "NiSi(111)", "about": "Mg in place of Ni, from the face inwards. That bears on whether it gathers at the face of a growing film of NiSi, or is buried in it. The face was cut from the crystal with a = 5.16, b = 3.36, c = 5.60 Å, with Ni and Si outermost.", "method": "Plane-wave PAW DFT in VASP 6.6.1, with its usual datasets at 450 eV. rev-vdW-DF2 made the structures, from the proposals of the learned potential PET-MAD. RPBE, BEEF-vdW and r²SCAN+rVV10 are single points on those, with all lengths scaled to each one's own lattice. The face is an ideal one, in a small cell with no other defect, and energies are electronic unless they say otherwise. The slab is Ni36Si40, 10.7 Å thick with its lowest 26 atoms held, in a cell of 0.77 nm² by 24.3 Å. Its k-mesh is 2×3 shifted for structures and 4×5 shifted for energies, which are extrapolated from a Gaussian smearing of 0.2 eV, and have a dipole correction. The slab's runs have no spin, and each state was tested for a magnet from one start in rev-vdW-DF2. As the clean slab relaxed, an atom moved by 0.33 Å from the ideal cut. Against rev-vdW-DF2's, lengths are +1.0% in RPBE, +0.5% in BEEF-vdW, -0.8% in r²SCAN+rVV10. The guest is counted from solid Mg, and the atom that it replaces from ferromagnetic solid Ni, which needn't be in equilibrium with this compound.", "search": "One Ni atom was replaced in each of 4 of its planes. At each site, PET-MAD relaxed 32 starts up to 1.5 Å off the site, and DFT the lowest one or two that stayed within 2.4 Å of it and left the other atoms on theirs. Any structure in which whole planes of the film had slid was set aside, even if lower, since these values are for the unfaulted film. The guest may be lower between the atoms, on top of the face, or where a neighbour has filled the site, none of which is sought here, and nor is any barrier.", "known_errors": ["Our check against measurements, mostly quoted ones, had only lone atoms in pure metals, with no halogen and only two on a lattice site. It added the interstitials' zero-point energies. For the deepest H's energy against the enthalpy of solution in the bulk, in 14 cases (H), rev-vdW-DF2 was off by a mean 0.11 eV (24% of their mean size), and by 21% in the changes between them, which met our mark. The first figure is 42% in RPBE, 52% in BEEF-vdW and 23% in r²SCAN+rVV10. For the face's state against the deepest, beside the enthalpy of segregation, in 15 cases (C, S, Si and H), rev-vdW-DF2 was off by a mean 0.29 eV (23% of their mean size), and by 56% in the changes between them, which missed our mark. The first figure is 25% in RPBE, 25% in BEEF-vdW and 30% in r²SCAN+rVV10. Those on a lattice site were off by 0.70 eV (50%) and 0.75 eV (79%), against measurements that we had marked beforehand as weak.", "In random samples, the differences between a case's states and tops moved by a mean 0.01 eV (1% of their mean size) and at most 0.10 eV, in 174 cases, with two more k-points each way in rev-vdW-DF2. Lone atoms' formation energies then moved by a mean 0.01 eV (1% of their mean size) and at most 0.14 eV, in 171 cases. The Bader charges' grid wasn't tested.", "Our DFT code, a second code with its own datasets, differed on the energies between states and tops by a mean 0.02 eV (1% of their mean size) and at most 0.14 eV, in 122 cases, and in r²SCAN+rVV10 by a mean 0.02 eV (1% of their mean size) and at most 0.15 eV, in 122 cases. It didn't repeat the formation energies.", "On lattice sites, a larger slab moved those differences in rev-vdW-DF2 by a mean 0.11 eV (13% of their mean size) and at most 0.53 eV, in 18 cases, and the formation energies by a mean 0.09 eV (5% of their mean size) and at most 0.59 eV, in 20 cases.", "Between the atoms, a larger slab moved those differences in rev-vdW-DF2 by a mean 0.08 eV (4% of their mean size) and at most 0.37 eV, in 9 cases, and the formation energies by a mean 0.05 eV (4% of their mean size) and at most 0.20 eV, in 9 cases.", "With three times the starts, on the same potential, 1 of 119 states and 1 of 15 tops were new or over 0.05 eV lower."], "sites": [{"site_under_the_outermost_atoms_Å": 0.3, "the_guest_lies": "beside or over the vacancy, rather than in it", "formation_energy_eV": {"rev-vdW-DF2": 0.6, "RPBE": 0.73, "BEEF-vdW": 0.64, "r²SCAN+rVV10": 0.66, "range": "0.13 eV, 20% of their mean size", "signs": "agree"}, "energy_over_that_at_4.0_Å_eV": {"rev-vdW-DF2": -1.84, "RPBE": -1.69, "BEEF-vdW": -1.77, "r²SCAN+rVV10": -2.04, "range": "0.35 eV, 19% of their mean size", "signs": "agree"}, "in_rev-vdW-DF2": {"move_off_the_site_Å": 1.13, "height_over_the_clean_face's_outermost_atoms_Å": 0.82, "nearest_neighbours_Å": {"Si": [2.6, 2.63, 2.71, 2.93, 3.15], "Ni": [2.85]}, "bader_charge_e": 1.34, "largest_move_of_a_film_atom_Å": 0.42, "it_and_its_neighbours_Å": "Mg 0.00 0.00 0.82; Si -2.36 -0.46 -0.18; Si 2.47 -0.11 -0.09; Si 0.48 2.44 -0.27; Ni -1.86 1.71 -0.51; Si 1.20 -2.24 -0.65; Si 0.60 -0.17 -2.27"}}, {"site_under_the_outermost_atoms_Å": 0.5, "the_guest_lies": "in the site", "formation_energy_eV": {"rev-vdW-DF2": 0.26, "RPBE": 0.35, "BEEF-vdW": 0.32, "r²SCAN+rVV10": 0.24, "range": "0.11 eV, 38% of their mean size", "signs": "agree"}, "energy_over_that_at_4.0_Å_eV": {"rev-vdW-DF2": -2.18, "RPBE": -2.07, "BEEF-vdW": -2.09, "r²SCAN+rVV10": -2.46, "range": "0.39 eV, 18% of their mean size", "signs": "agree"}, "in_rev-vdW-DF2": {"move_off_the_site_Å": 0.66, "height_over_the_clean_face's_outermost_atoms_Å": -0.04, "nearest_neighbours_Å": {"Ni": [2.58, 2.86, 3.11], "Si": [2.68, 2.79, 2.82, 2.88, 2.9]}, "bader_charge_e": 1.44, "largest_move_of_a_film_atom_Å": 1.27, "it_and_its_neighbours_Å": "Mg 0.00 0.00 -0.04; Ni 2.30 -1.15 -0.27; Si -2.58 0.53 -0.54; Si 2.54 1.14 -0.19; Si -0.86 2.67 0.30; Ni 0.21 -1.29 -2.58; Si 0.18 1.01 -2.73; Si 0.72 -2.81 -0.08; Ni 1.04 2.65 -1.29"}}, {"site_under_the_outermost_atoms_Å": 1.7, "the_guest_lies": "beside or over the vacancy, rather than in it", "formation_energy_eV": {"rev-vdW-DF2": 1.73, "RPBE": 1.7, "BEEF-vdW": 1.69, "r²SCAN+rVV10": 1.88, "range": "0.19 eV, 11% of their mean size", "signs": "agree"}, "energy_over_that_at_4.0_Å_eV": {"rev-vdW-DF2": -0.71, "RPBE": -0.72, "BEEF-vdW": -0.72, "r²SCAN+rVV10": -0.81, "range": "0.10 eV, 14% of their mean size", "signs": "agree"}, "in_rev-vdW-DF2": {"move_off_the_site_Å": 1.14, "height_over_the_clean_face's_outermost_atoms_Å": -0.75, "nearest_neighbours_Å": {"Ni": [2.41, 2.68], "Si": [2.65, 2.67, 2.67, 2.74, 2.9]}, "bader_charge_e": 1.48, "largest_move_of_a_film_atom_Å": 1.44, "it_and_its_neighbours_Å": "Mg 0.00 0.00 -0.75; Ni 2.08 -0.93 -1.52; Si -0.73 -1.76 1.09; Si 0.03 2.62 -0.24; Si -2.24 1.40 -0.32; Ni -2.46 -0.90 -0.22; Si 1.23 0.58 -3.13; Si -2.04 -1.15 -2.46"}}, {"site_under_the_outermost_atoms_Å": 4.0, "the_guest_lies": "in the site", "formation_energy_eV": {"rev-vdW-DF2": 2.44, "RPBE": 2.42, "BEEF-vdW": 2.41, "r²SCAN+rVV10": 2.69, "range": "0.28 eV, 11% of their mean size", "signs": "agree"}, "in_rev-vdW-DF2": {"move_off_the_site_Å": 0.22, "height_over_the_clean_face's_outermost_atoms_Å": -3.82, "nearest_neighbours_Å": {"Si": [2.47, 2.52, 2.52, 2.57, 2.59, 2.65], "Ni": [2.62, 2.62, 2.64, 2.73]}, "bader_charge_e": 1.49, "largest_move_of_a_film_atom_Å": 0.3, "it_and_its_neighbours_Å": "Mg 0.00 0.00 -3.82; Si -1.84 -0.29 -2.21; Si 1.79 1.59 -3.03; Si -0.64 1.41 -5.82; Si 1.42 -1.78 -2.63; Si -0.86 -1.93 -5.32; Ni -2.30 1.22 -4.16; Ni 1.71 1.17 -5.43; Ni -0.06 1.39 -1.57; Si 1.79 -1.14 -5.41; Ni -0.90 -2.42 -2.95"}}], "doubts": ["Some of these results are doubtful; see the notes after them."], "notes_on_the_results": {"doubts": ["The state at 0.5 Å has one of the film's atoms 1.3 Å off its site, so its energy includes that rearrangement.", "The state at 1.7 Å has one of the film's atoms 1.4 Å off its site, so its energy includes that rearrangement.", "The state at 1.7 Å isn't the lowest that was found. A structure with one of the film's atoms moved by over 1.5 Å lies 0.32 eV lower, in rev-vdW-DF2 on the structures' mesh, and such structures weren't sought for themselves."]}, "run_times": ["rev-vdW-DF2 single points on a crystal at several volumes in VASP, 3 runs (1 to 8 atoms): 356 to 1,259 s each on 16 vCPUs (AMD EPYC).", "RPBE single points on a crystal at several volumes in VASP, 3 runs (1 to 8 atoms): 32 to 200 s each on 16 vCPUs (AMD EPYC).", "BEEF-vdW single points on a crystal at several volumes in VASP, 3 runs (1 to 8 atoms): 380 to 592 s each on 16 vCPUs (AMD EPYC).", "r²SCAN+rVV10 single points on a crystal at several volumes in VASP, 3 runs (1 to 8 atoms): 106 to 719 s each on 16 vCPUs (AMD EPYC).", "a search with the learned potential PET-MAD, 5 runs (76 atoms): 55 to 92 s each on 16 vCPUs (AMD EPYC).", "rev-vdW-DF2 relaxation of a slab in VASP, with the learned potential PET-MAD choosing the steps, 8 runs (76 atoms): 521 to 1,142 s each on 16 vCPUs (AMD EPYC, Intel Xeon).", "rev-vdW-DF2 single point on a slab in VASP, with Bader's charges by critic2, 5 runs (76 atoms): 796 to 1,179 s each on 16 vCPUs (AMD EPYC).", "RPBE, BEEF-vdW and r²SCAN+rVV10 single points on a slab in VASP, 5 runs (76 atoms): 2,339 to 6,566 s each on 16 vCPUs (AMD EPYC).", "rev-vdW-DF2 test for spin in VASP, 5 runs (76 atoms): 1,925 to 4,826 s each on 16 vCPUs (AMD EPYC, Intel Xeon)."]}